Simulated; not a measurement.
{"property": "core-level binding energies and their shifts (XPS)", "molecule": "SiPh(OMe)3", "molecule_name": "trimethoxy(phenyl)silane", "structure_from": "One conformer of a single free molecule, which r²SCAN+rVV10 in our DFT code relaxed from the learned potential OrbMol's. Some such vapours are largely dimers, and some of these compounds may never have been made.", "definition": "A binding energy is the energy that takes one electron out of that atom's core shell, with the other electrons relaxed and the nuclei held, as in the main line of an X-ray photoelectron spectrum (XPS). It counts from the vacuum level. A shift is this line less the other, so that a positive one is a higher binding energy. Its initial-state part is the change in the depth of the shell's Kohn–Sham level without a hole, and its final-state part is the rest, which is negative where the hole is better screened. Satellites, multiplets and vibrations are left out.", "method": "Plane-wave PAW DFT in VASP 6.6.1, in r²SCAN, HSE06, RPBE and PBEsol, all on that one structure, with a cutoff of 450 eV, real-space projectors, Gaussian smearing of 0.05 eV and a cube 19 Å wide, with the Coulomb kernel cut off. The PAW files are Si_GW, C, H and O. Each energy is the difference of two self-consistent total energies, with and without the hole (ΔSCF). The hole is spherical and has no spin, and the rest of the core is frozen. The runs have no spin. The electron leaves the molecule. With a hole the bands' fillings are held, with few or no empty bands, so VASP's warnings of too few bands and of their order are expected. The energy is minimised until a step gains under 3 meV, or for at most 40 steps (twice, if those still gain over 30), in PBEsol from the ground state's orbitals, and then in each other functional from the last one's. That aims at the state which grows out of the ground state, though where the hole pulls an empty level down, electrons can drift into it. Charges are Bader's, from critic2, and count the hole's own. They're only a rough guide to a shift, since a hole makes its atom's basin swell, and the border between two atoms of one element moves easily.", "scale": "The calculation gives only differences, so each functional is made to match one measured line of each element, which no shift depends on: Si 2p3/2 at 107.1 eV in SiH4 gas (our estimate from the 107.3 eV that Ozaki et al., 2016 give for Si 2p, which we take for the doublet's centre); C 1s at 290.84 eV in CH4 gas (as given by Wang and Chong, 2025); O 1s at 539.9 eV in H2O gas (as given by Ozaki et al., 2016).", "known_errors": "Our lab check was on free molecules. r²SCAN missed 90 measured shifts between two gases or two atoms of one by 0.14 eV on average, or 7% of their mean size (HSE06 by 0.16 eV, RPBE by 0.21 eV and PBEsol by 0.17 eV), and by 0.8 at most, and had the right sign in 86 of the 86 of 0.2 eV or more. That met our own marks. On the molecules by which we chose the PAW files, r²SCAN's shifts differed on average from those of all-electron PySCF, whose whole core relaxes, by 0.18 eV for Si (7%; 6 molecules; 0.11 eV in the final-state part alone), 0.05 eV for C (1%; 10 molecules; 0.03 eV in the final-state part alone) and 0.03 eV for O (2%; 8 molecules; 0.05 eV in the final-state part alone). A line also depends on its structure: bonds 0.02 Å shorter moved one molecule's Hf 4f by 0.22 eV.", "lines": [{"line": "Si 2p3/2", "atom": "Si1", "which_is": "Si bonded to 3 O and C", "atoms_like_it_with_itself": 1, "bond_lengths_ang": {"O": [1.63, 1.63, 1.64], "C": [1.85]}, "binding_energy_eV": {"r²SCAN": 107.12, "HSE06": 107.17, "RPBE": 106.95, "PBEsol": 107.02}, "shifts": [{"from": "free SiH4's Si bonded to 4 H", "eV": {"r²SCAN": 0.02, "HSE06": 0.07, "RPBE": -0.15, "PBEsol": -0.08}, "initial-state_part_in_r²SCAN_eV": 0.45, "final-state_part_in_r²SCAN_eV": -0.43}], "in_r²SCAN": {"bader_charge_without_and_with_the_hole_e": [3.1, 2.97]}}, {"line": "C 1s", "atom": "C2", "which_is": "C bonded to H and 2 C", "atoms_like_it_with_itself": 2, "bond_lengths_ang": {"H": [1.08], "C": [1.39, 1.4]}, "binding_energy_eV": {"r²SCAN": 290.06, "HSE06": 290.12, "RPBE": 289.95, "PBEsol": 290.14}, "shifts": [{"from": "free CH4's C bonded to 4 H", "eV": {"r²SCAN": -0.78, "HSE06": -0.72, "RPBE": -0.89, "PBEsol": -0.7}, "initial-state_part_in_r²SCAN_eV": 0.78, "final-state_part_in_r²SCAN_eV": -1.56}], "in_r²SCAN": {"bader_charge_without_and_with_the_hole_e": [-0.1, -1.22], "range_of_the_like_atoms'_initial-state_shifts_from_this_one_eV": [0.0, 0.08]}}, {"line": "C 1s", "atom": "C3", "which_is": "C bonded to H and 2 C", "atoms_like_it_with_itself": 2, "bond_lengths_ang": {"H": [1.08], "C": [1.39, 1.39]}, "binding_energy_eV": {"r²SCAN": 290.14, "HSE06": 290.19, "RPBE": 290.03, "PBEsol": 290.22}, "shifts": [{"from": "free CH4's C bonded to 4 H", "eV": {"r²SCAN": -0.7, "HSE06": -0.65, "RPBE": -0.81, "PBEsol": -0.62}, "initial-state_part_in_r²SCAN_eV": 0.75, "final-state_part_in_r²SCAN_eV": -1.45}], "in_r²SCAN": {"bader_charge_without_and_with_the_hole_e": [0.05, -1.25]}}, {"line": "C 1s", "atom": "C4", "which_is": "C bonded to H and 2 C", "atoms_like_it_with_itself": 1, "bond_lengths_ang": {"H": [1.08], "C": [1.39, 1.39]}, "binding_energy_eV": {"r²SCAN": 290.19, "HSE06": 290.25, "RPBE": 290.08, "PBEsol": 290.27}, "shifts": [{"from": "free CH4's C bonded to 4 H", "eV": {"r²SCAN": -0.65, "HSE06": -0.59, "RPBE": -0.76, "PBEsol": -0.57}, "initial-state_part_in_r²SCAN_eV": 0.84, "final-state_part_in_r²SCAN_eV": -1.49}], "in_r²SCAN": {"bader_charge_without_and_with_the_hole_e": [-0.01, -1.23]}}, {"line": "C 1s", "atom": "C5", "which_is": "C bonded to 2 C and Si", "atoms_like_it_with_itself": 1, "bond_lengths_ang": {"C": [1.4, 1.4], "Si": [1.85]}, "binding_energy_eV": {"r²SCAN": 289.61, "HSE06": 289.69, "RPBE": 289.52, "PBEsol": 289.78}, "shifts": [{"from": "free CH4's C bonded to 4 H", "eV": {"r²SCAN": -1.24, "HSE06": -1.15, "RPBE": -1.32, "PBEsol": -1.06}, "initial-state_part_in_r²SCAN_eV": 0.44, "final-state_part_in_r²SCAN_eV": -1.68}], "in_r²SCAN": {"bader_charge_without_and_with_the_hole_e": [-0.7, -1.48]}}, {"line": "C 1s", "atom": "C6", "which_is": "C bonded to 3 H and O", "atoms_like_it_with_itself": 3, "bond_lengths_ang": {"H": [1.09, 1.09, 1.09], "O": [1.42]}, "binding_energy_eV": {"r²SCAN": 292.12, "HSE06": 292.15, "RPBE": 292.01, "PBEsol": 292.07}, "shifts": [{"from": "free CH4's C bonded to 4 H", "eV": {"r²SCAN": 1.28, "HSE06": 1.31, "RPBE": 1.16, "PBEsol": 1.23}, "initial-state_part_in_r²SCAN_eV": 1.78, "final-state_part_in_r²SCAN_eV": -0.5}], "in_r²SCAN": {"bader_charge_without_and_with_the_hole_e": [0.56, -0.56], "range_of_the_like_atoms'_initial-state_shifts_from_this_one_eV": [-0.03, 0.06]}}, {"line": "O 1s", "atom": "O7", "which_is": "O bonded to C and Si", "atoms_like_it_with_itself": 3, "bond_lengths_ang": {"C": [1.42], "Si": [1.63]}, "binding_energy_eV": {"r²SCAN": 537.81, "HSE06": 537.79, "RPBE": 537.69, "PBEsol": 537.92}, "shifts": [{"from": "free H2O's O bonded to 2 H", "eV": {"r²SCAN": -2.09, "HSE06": -2.11, "RPBE": -2.21, "PBEsol": -1.98}, "initial-state_part_in_r²SCAN_eV": -0.29, "final-state_part_in_r²SCAN_eV": -1.8}], "in_r²SCAN": {"bader_charge_without_and_with_the_hole_e": [-1.39, -0.77], "range_of_the_like_atoms'_initial-state_shifts_from_this_one_eV": [-0.07, 0.01]}}], "agreement_of_the_functionals": {"shifts_whose_sign_they_agree_on": 6, "shifts_whose_sign_they_disagree_on": 0, "other_shifts_within_0.1_eV_of_zero_in_one_or_more": 1, "their_mean_span": "0.20 eV, or 21% of the shifts' mean size"}, "structure": {"about": "In Å. The atoms with lines are numbered.", "atoms": ["Si1 0.00 0.00 0.00", "C2 2.67 0.81 -0.59", "C3 3.63 1.55 -1.26", "C4 3.26 2.44 -2.26", "C5 1.31 0.94 -0.91", "C6 0.05 -2.15 1.59", "O7 0.72 -1.29 0.68", "C 1.91 2.59 -2.59", "C 0.95 1.84 -1.92", "H 2.97 0.11 0.18", "H 4.68 1.43 -1.01", "H 4.01 3.02 -2.78", "H 1.62 3.28 -3.37", "H -0.09 1.95 -2.19", "C -1.00 -1.18 -2.19", "O -1.21 -0.40 -1.02", "H -0.27 -0.71 -2.85", "H -0.65 -2.18 -1.94", "H -1.95 -1.26 -2.72", "H 0.72 -2.99 1.80", "H -0.87 -2.54 1.16", "H -0.18 -1.63 2.52", "C -1.52 1.99 0.97", "O -0.71 0.85 1.20", "H -0.94 2.80 0.51", "H -2.37 1.75 0.32", "H -1.90 2.33 1.93"]}, "run_times": ["the ground state of a molecule in VASP, in PBEsol and then RPBE and then r²SCAN and then HSE06 (27 atoms): 846 s on 16 vCPUs (AMD EPYC).", "a core hole of a molecule in VASP, in PBEsol and then RPBE and then r²SCAN and then HSE06, 7 runs (27 atoms): 282 to 359 s each on 16 vCPUs (AMD EPYC)."]}